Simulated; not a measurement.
{"formula": "NaBa2CuH6", "space_group": "Fm-3m", "property": "effective masses", "method": {"name": "r²SCAN without spin–orbit coupling or phonons, as the bare bands' conductivity masses, averaged over each edge's carriers at 300 K", "program": "The DFT code and BoltzTraP2 26.3.1", "known_error": "In our tests against HSE06 with spin–orbit coupling, r²SCAN's mean masses were 8% off for the electrons of 12 semiconductors and 13% off for the holes of nine, which were mostly too light."}, "notes": ["The distance to the next band is the least at one k-point, among the states within 0.1 eV of the edge."], "values": {"electron_mass_mₑ": 0.52, "electron_density_of_states_mass_mₑ": 1.1, "effective_density_of_conduction_states_at_300_K_per_cm3": 2.9e+19, "conduction_bottom_at": "X", "distance_to_the_next_conduction_band_eV": 0.07, "hole_mass_mₑ": 0.44, "hole_density_of_states_mass_mₑ": 0.86, "effective_density_of_valence_states_at_300_K_per_cm3": 2e+19, "valence_top_at": "X", "distance_to_the_next_valence_band_eV": 1.41}, "structure": {"cell": {"a": 8.122}, "sites": [["Na", "4a", 0, 0, 0], ["Ba", "8c", 0.25, 0.25, 0.25], ["Cu", "4b", 0.5, 0.5, 0.5], ["H", "24e", 0.2744, 0, 0]], "relaxed_in": "r²SCAN", "starting_structure": "a calculated one from the Alexandria database"}, "ground_state": {"method": "r²SCAN", "program": "dft", "energy_above_hull_meV_per_atom": 39, "magnetic_order": "none"}, "notes_on_the_results": {"notes": ["The remaining notes are on the crystal's structure and ground state.", "At its size, the gap in r²SCAN is typically 20 to 40% too narrow, by our tests, and can be under half the real one."]}, "run_times": {"this_property": ["r²SCAN single point with band energies, 4 runs (10 atoms, 4×4×4 k-mesh): from 7 s (bands at 20 k-points) to 10 s (bands at 81 k-points) on 4 vCPUs (Intel Xeon), summing to 36 s.", "r²SCAN single point with band energies, 2 runs (10 atoms, 4×4×4 k-mesh, bands at 320 k-points): 7 s each on 16 vCPUs (Intel Xeon).", "BoltzTraP2, band interpolation and Boltzmann transport (10 atoms, 3 bands, 206 irreducible k-points): 7 s on 4 vCPUs (AMD EPYC).", "Together these used 6.6 vCPU-minutes."]}}